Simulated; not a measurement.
{"formula": "La2AgAu3", "space_group": "Imm2", "property": "Bader charges", "method": {"name": "r²SCAN, with Bader's analysis of the density", "program": "our DFT code", "known_error": "In our tests on over 100 crystals, our DFT code's and VASP's mean charges of an element differed by 0.01 e in the median, and by about 0.3 e at most, in perchlorates, where our DFT code's match a calculation with all the electrons."}, "notes": ["Sites are numbered by element in the order of the structure's list, and are given only where an element's atoms differ by 0.05 e or more.", "A Bader charge is not an oxidation state: in a salt it's usually smaller, and in an alloy it also counts how the atoms share the space.", "Our own script averages the atoms' charges, and gives any maximum of the density on a bond between two like atoms of a non-metal or metalloid to those atoms.", "Electrons between the atoms, as in an electride, count as an atom's unless the density has a maximum there.", "The values leave out spin–orbit coupling."], "values": {"mean_charges_e": {"La": 1.66, "Ag": -0.49, "Au": -0.94}, "charges_of_unlike_sites_e": {"Au1": -0.97, "Au2": -0.88, "Au3": -0.97}, "mean_basin_volumes_Å3": {"La": 22.9, "Ag": 24.4, "Au": 27.4}}, "structure": {"cell": {"a": 4.119, "b": 4.114, "c": 17.981}, "sites": [["La", "2a", 0, 0, 0], ["La", "2b", 0, 0.5, 0.2437], ["Ag", "2a", 0, 0, 0.4161], ["Au", "2a", 0, 0, 0.568], ["Au", "2b", 0, 0.5, 0.6677], ["Au", "2b", 0, 0.5, 0.8206]], "relaxed_in": "r²SCAN", "starting_structure": "a calculated one from the Alexandria database"}, "ground_state": {"method": "r²SCAN", "program": "our DFT code", "energy_above_hull_meV_per_atom": 51, "magnetic_order": "none"}, "notes_on_the_results": {"notes": ["The remaining notes are on the crystal's structure and ground state.", "Another structure of this formula, one from OQMD in space group Fmmm, lies 43 meV per atom below the crystal."]}, "run_times": {"this_property": ["Our DFT code, r²SCAN single point with Bader charges (6 atoms, 576 k-points): 43 s on 4 vCPUs (Intel Xeon)."]}}